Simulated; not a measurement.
{"formula": "Co2Pd2O7", "space_group": "Fd-3m", "property": "phonon spectrum", "method": {"name": "harmonic phonons by finite displacements in r²SCAN+U", "program": "The DFT code for the forces and phonopy 4.13 for the interpolation, with our own scripts for the force constants and sums", "known_error": "In our tests on crystals that r²SCAN makes magnetic metals, the highest optical frequency at Γ, without any longitudinal shift, was typically 4% from the measured one and at worst 19% (12 crystals), but it gave a stable ferromagnet (hcp Co) a large imaginary mode in two programs."}, "notes": ["The force constants are from frozen waves at 3 distinct wavevectors, on a superlattice that is at least 13 Å across.", "The electrons are smeared by 0.15 eV, which weakens any anomaly that comes from the Fermi surface.", "The sums over the modes are given whether or not the crystal survives to each temperature, and leave out anharmonicity, thermal expansion, the electrons' part and the spins' part.", "The k-points can move a metal's low modes far: in our tests a denser mesh raised one by half in one metal, and made a large imaginary one real in another.", "An instability that the Fermi surface causes between the calculated wavevectors could be missed, as could a weak one to a uniform strain.", "The Debye temperature is that of a Debye spectrum with the same mean frequency, and can lie far from the usual one, which rests on the sound waves.", "The dispersion's lines are in the reciprocal axes of the conventional cell, and run from Γ up to the wave that doubles the primitive cell. A point with * is interpolated, which is least sure for the lowest branches, and can make a real mode imaginary.", "The remaining notes are on the crystal's structure and ground state.", "r²SCAN+U can choose the wrong magnetic order, or give one to a crystal that really has none."], "caution": "Some of these results are doubtful; see the notes after them.", "values": {"has_imaginary_modes": false, "highest_frequency_cm-1": 773, "optical_frequencies_at_gamma_cm-1": [155, 155, 155, 161, 161, 163, 163, 163, 200, 200, 200, 212, 212, 212, 215, 215, 215, 227, 227, 227, 233, 233, 252, 262, 262, 262, 326, 335, 335, 335, 337, 337, 337, 386, 386, 405, 405, 405, 423, 445, 445, 445, 456, 456, 456, 478, 547, 547, 557, 557, 557, 671, 671, 671, 687, 687, 687, 744, 744, 744, 752, 752, 752], "frequencies_at_zone_boundary_cm-1": {"X": [63, 63, 95, 95, 153, 153, 158, 158, 159, 159, 178, 178, 192, 192, 196, 196, 196, 196, 200, 200, 226, 226, 234, 234, 285, 285, 299, 299, 322, 322, 337, 337, 359, 359, 364, 364, 371, 371, 380, 380, 431, 431, 435, 435, 446, 446, 477, 477, 490, 490, 502, 502, 538, 538, 662, 662, 693, 693, 704, 704, 719, 719, 735, 735, 773, 773], "L": [109, 109, 112, 112, 122, 122, 151, 156, 156, 159, 171, 171, 178, 178, 183, 183, 202, 204, 204, 231, 231, 233, 242, 247, 247, 302, 302, 304, 313, 316, 316, 322, 330, 351, 356, 364, 364, 394, 394, 407, 407, 410, 439, 439, 445, 466, 467, 479, 479, 504, 504, 527, 546, 546, 668, 668, 674, 691, 700, 700, 727, 727, 742, 756, 763, 763]}, "dispersion_cm-1": {"(ζ, 0, 0)": {"ζ = 0": [0, 0, 0, 155, 155, 155, 161, 161, 163, 163, 163, 200, 200, 200, 212, 212, 212, 215, 215, 215, 227, 227, 227, 233, 233, 252, 262, 262, 262, 326, 335, 335, 335, 337, 337, 337, 386, 386, 405, 405, 405, 423, 445, 445, 445, 456, 456, 456, 478, 547, 547, 557, 557, 557, 671, 671, 671, 687, 687, 687, 744, 744, 744, 752, 752, 752], "ζ = 1/2*": [55, 55, 116, 127, 127, 151, 152, 152, 157, 159, 165, 165, 166, 198, 198, 206, 208, 215, 220, 220, 224, 241, 247, 247, 262, 266, 289, 289, 291, 313, 315, 319, 341, 341, 357, 357, 382, 383, 398, 398, 411, 436, 436, 441, 444, 453, 463, 463, 468, 531, 535, 535, 545, 546, 666, 666, 680, 691, 691, 697, 731, 738, 738, 743, 765, 765], "ζ = 1": [63, 63, 95, 95, 153, 153, 158, 158, 159, 159, 178, 178, 192, 192, 196, 196, 196, 196, 200, 200, 226, 226, 234, 234, 285, 285, 299, 299, 322, 322, 337, 337, 359, 359, 364, 364, 371, 371, 380, 380, 431, 431, 435, 435, 446, 446, 477, 477, 490, 490, 502, 502, 538, 538, 662, 662, 693, 693, 704, 704, 719, 719, 735, 735, 773, 773]}, "(ζ, ζ, 0)": {"ζ = 0": [0, 0, 0, 155, 155, 155, 161, 161, 163, 163, 163, 200, 200, 200, 212, 212, 212, 215, 215, 215, 227, 227, 227, 233, 233, 252, 262, 262, 262, 326, 335, 335, 335, 337, 337, 337, 386, 386, 405, 405, 405, 423, 445, 445, 445, 456, 456, 456, 478, 547, 547, 557, 557, 557, 671, 671, 671, 687, 687, 687, 744, 744, 744, 752, 752, 752], "ζ = 1/2*": [76, 99, 113, 123, 132, 139, 139, 143, 156, 159, 166, 172, 174, 175, 189, 198, 200, 210, 218, 229, 236, 236, 239, 247, 256, 283, 293, 303, 307, 310, 325, 325, 343, 349, 357, 364, 374, 379, 393, 400, 407, 429, 439, 447, 449, 455, 456, 466, 481, 506, 524, 529, 537, 543, 665, 667, 679, 693, 699, 699, 727, 727, 738, 749, 766, 767], "ζ = 1": [63, 63, 95, 95, 153, 153, 158, 158, 159, 159, 178, 178, 192, 192, 196, 196, 196, 196, 200, 200, 226, 226, 234, 234, 285, 285, 299, 299, 322, 322, 337, 337, 359, 359, 364, 364, 371, 371, 380, 380, 431, 431, 435, 435, 446, 446, 477, 477, 490, 490, 502, 502, 538, 538, 662, 662, 693, 693, 704, 704, 719, 719, 735, 735, 773, 773]}, "(ζ, ζ, ζ)": {"ζ = 0": [0, 0, 0, 155, 155, 155, 161, 161, 163, 163, 163, 200, 200, 200, 212, 212, 212, 215, 215, 215, 227, 227, 227, 233, 233, 252, 262, 262, 262, 326, 335, 335, 335, 337, 337, 337, 386, 386, 405, 405, 405, 423, 445, 445, 445, 456, 456, 456, 478, 547, 547, 557, 557, 557, 671, 671, 671, 687, 687, 687, 744, 744, 744, 752, 752, 752], "ζ = 1/4*": [58, 58, 92, 140, 140, 150, 150, 154, 166, 166, 167, 170, 176, 176, 188, 188, 197, 221, 221, 233, 233, 239, 253, 253, 253, 271, 271, 277, 279, 318, 328, 328, 330, 338, 350, 350, 388, 391, 391, 406, 406, 431, 437, 442, 442, 457, 461, 461, 473, 534, 534, 543, 549, 549, 669, 669, 673, 689, 693, 693, 735, 735, 743, 754, 759, 759], "ζ = 1/2": [109, 109, 112, 112, 122, 122, 151, 156, 156, 159, 171, 171, 178, 178, 183, 183, 202, 204, 204, 231, 231, 233, 242, 247, 247, 302, 302, 304, 313, 316, 316, 322, 330, 351, 356, 364, 364, 394, 394, 407, 407, 410, 439, 439, 445, 466, 467, 479, 479, 504, 504, 527, 546, 546, 668, 668, 674, 691, 700, 700, 727, 727, 742, 756, 763, 763]}}, "density_of_states": {"bin_width_cm-1": 40, "percent_of_modes": [0, 2, 4, 8, 12, 10, 4, 7, 7, 7, 5, 8, 3, 5, 0, 0, 4, 6, 6, 3]}, "mean_frequency_cm-1": 375, "mean_frequency_by_element_cm-1": {"Co": 185, "Pd": 269, "O": 460}, "debye_temperature_of_the_mean_frequency_K": 720, "widest_gap_cm-1": 105, "branch_groups": [{"branches": 54, "range_cm-1": [0, 557], "kinetic_energy_percent": {"O": 57, "Co": 22, "Pd": 21}}, {"branches": 12, "range_cm-1": [662, 773], "kinetic_energy_percent": {"O": 95}}], "zero_point_energy_meV_per_atom": 69.8, "vibrational_free_energy_meV_per_atom": {"50 K": 70, "100 K": 69, "200 K": 61, "298 K": 46, "600 K": -35, "1000 K": -197}, "vibrational_entropy_J_per_K_mol_atoms": {"50 K": 0.8, "100 K": 3.7, "200 K": 11.1, "298 K": 17.8, "600 K": 32.6, "1000 K": 44.7}, "isochoric_heat_capacity_J_per_K_mol_atoms": {"50 K": 2.1, "100 K": 7.0, "200 K": 14.6, "298 K": 18.7, "600 K": 23.0, "1000 K": 24.2}, "isochoric_specific_heat_at_298_K_J_per_g_K": 0.465, "mean_on_site_force_constant_N_per_m": {"Co": 131, "Pd": 606, "O": 232}, "rms_displacement_along_one_axis_at_298_K_Å": {"Co": 0.073, "Pd": 0.052, "O": 0.078}, "rms_displacement_along_one_axis_at_0_K_Å": {"Co": 0.041, "Pd": 0.029, "O": 0.054}}, "structure": {"origin_choice": 2, "cell": {"a": 9.625}, "sites": [["Co", "16c", 0, 0, 0], ["Pd", "16d", 0.5, 0.5, 0.5], ["O", "8a", 0.125, 0.125, 0.125], ["O", "48f", 0.3997, 0.125, 0.125]], "relaxed_in": "r²SCAN+U (U = 2.3 eV on Co)", "starting_structure": "a calculated one from the Alexandria database"}, "ground_state": {"method": "r²SCAN+U", "program": "dft", "energy_above_hull_meV_per_atom": 136, "magnetic_order": "ferromagnetic"}, "notes_on_the_results": {"notes": ["The zone's boundary is listed only where a wave doubles the cell. The softest mode there has 46% of its kinetic energy on O, 39% on Pd and 15% on Co. O moves furthest.", "It's calculated as a metal, without LO–TO splitting, so if the real crystal has a gap, the top of each band of modes may be too low.", "The forces are those of its calculated ferromagnetic order at 0 K.", "The remaining notes are on the crystal's structure and ground state.", "The Co ions lie on a symmetry axis and, by a rough count from the net moment, may have their d level partly filled, and no run started from a Jahn–Teller distortion that alternates from ion to ion. So r²SCAN+U could have missed a gap that needs such a distortion, or an order of the orbitals or charges.", "The crystal comes out as a metal with its U, which suits insulators: a U favours moments, and an order of charges or orbitals that would open a gap can be missed."]}, "run_times": {"this_property": ["r²SCAN+U single point (22 atoms, 6×6×6 k-mesh, spin-polarised): 66 s on 4 vCPUs (Intel Xeon).", "r²SCAN+U single point, 19 runs (spin-polarised): from 43 s (22 atoms, 6×6×6 k-mesh) to 6.5 min (44 atoms, 108 k-points) on 16 vCPUs, summing to 50 min.", "phonopy, phonon spectrum and thermal properties from given force constants (22 atoms): 2 s on 4 vCPUs (AMD EPYC).", "phonopy, phonon density of states from given force constants (22 atoms): 2 s on 4 vCPUs (AMD EPYC).", "phonopy, phonon dispersion from given force constants (22 atoms): 1 s on 4 vCPUs (AMD EPYC).", "Together these used 13 vCPU-hours."]}}